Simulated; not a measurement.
{"formula": "Ta2WGa2", "space_group": "P4/mbm", "property": "relaxed structure and formation energy", "method": {"name": "r²SCAN", "program": "dft", "known_error": "On alloys and other crystals with few anions or none in our tests, it missed measured formation enthalpies by 0.05 eV per atom and volumes by 1.5% on average. Its competing phases and elements may have used any of our builds. Put on one zero, their energies agreed within 0.13 meV per atom in nine of ten, but about one magnetic run in fifty ended in another state."}, "notes": ["A learned potential took the relaxation's first steps, and DFT finished it. No distortion of lower symmetry was looked for, except any that an order of spins or orbitals brings, so the crystal may be unstable against one.", "The values with spin–orbit coupling rest on a further run, with no atom moved. All the others leave it out.", "The hull is built from a list of measured and predicted phases of these elements, in the same method. Most of those were relaxed by a learned potential and then loosely by DFT, which in a few left the potential's cell as it was.", "In our tests the cohesive energies of 22 transition metals missed by 0.4 eV per atom on average, and a compound carries its elements' errors in proportion.", "The states at the Fermi level are averaged over about 0.1 eV.", "The formation energy is relative to bcc Ta, bcc W and α-Ga.", "Our list of phases has no other structure of this formula, so none was compared."], "values": {"formation_energy_eV_per_atom": -0.217, "energy_above_hull_meV_per_atom": 42, "cohesive_energy_eV_per_atom": 6.13, "band_gap_eV": 0.0, "states_at_fermi_level_per_eV_per_atom": 0.27, "unenhanced_sommerfeld_coefficient_mJ_per_K2_per_mol_of_atoms": 0.64, "density_g_per_cm3": 14.32, "volume_Å3_per_atom": 15.89, "magnetic_order": "none", "formation_energy_with_spin_orbit_eV_per_atom": -0.226, "band_gap_with_spin_orbit_eV": 0.0, "states_at_fermi_level_with_spin_orbit_per_eV_per_atom": 0.24, "dimensions_of_bonding": 3, "is_polar": false, "nearest_neighbours_Å": {"Ga–Ga": 2.42, "Ta–Ga": 2.57, "W–Ga": 2.65}, "neighbours": {"Ta": "6 Ga (2 at 2.57 and 4 at 2.71 Å), 4 W at 3.04 Å and 7 Ta (1 at 3.32, 4 at 3.51 and 2 at 3.52 Å)", "W": "4 Ga at 2.65 Å, 8 Ta at 3.04 Å and 2 W at 3.52 Å", "Ga": "1 Ga at 2.42 Å, 6 Ta (2 at 2.57 and 4 at 2.71 Å) and 2 W at 2.65 Å"}, "lowest_mixture_of_other_formulas": [{"formula": "Ta3Ga2", "space_group": "P4/mbm", "share_of_atoms": 0.552, "formation_energy_eV_per_atom": -0.364, "structure_is_from": "the Materials Project"}, {"formula": "Ta5Ga13", "space_group": "Cmmm", "share_of_atoms": 0.248, "formation_energy_eV_per_atom": -0.232, "structure_is_by_analogy": true}, {"formula": "W", "share_of_atoms": 0.2}], "energy_above_that_mixture_meV_per_atom": 42}, "structure": {"cell": {"a": 6.723, "c": 3.517}, "sites": [["Ta", "4g", 0.1747, 0.6747, 0], ["W", "2b", 0, 0, 0.5], ["Ga", "4h", 0.3726, 0.8726, 0.5]], "relaxed_in": "r²SCAN", "before_relaxation": {"source": "a calculated one from the Alexandria database", "space_group": "P4/mbm", "cell": {"a": 6.772, "c": 3.541}, "sites": [["Ta", "4g", 0.1744, 0.6744, 0], ["W", "2b", 0, 0, 0.5], ["Ga", "4h", 0.3719, 0.8719, 0.5]]}}, "notes_on_the_results": {"notes": ["No lower state came from starting with parallel or opposed spins.", "It has no gap, as the valence and conduction bands overlap, by at least 0.60 eV.", "With spin–orbit coupling it has no gap, as the valence and conduction bands overlap by at least 0.73 eV. Without it there is none, as they overlap by at least 0.60 eV. The two overlaps come from different k-points, so a change in them needn't all be the coupling's."]}, "run_times": {"relaxation_and_ground_state": ["The learned potential PET-MAD, first guess at the structure, which DFT may not use (10 atoms): 9 s on 4 vCPUs (AMD EPYC).", "r²SCAN single point, 9 runs: from 7 s (10 atoms, 192 k-points, light settings) to 34 s (20 atoms, 96 k-points, spin-polarised, light settings) on 4 vCPUs (AMD EPYC), summing to 2.7 min.", "r²SCAN single point, 2 runs (20 atoms, 96 k-points, spin-polarised, light settings): 13 to 18 s each on 16 vCPUs (AMD EPYC).", "r²SCAN relaxation (10 atoms, 224 k-points, 5 steps): 20 s on 4 vCPUs (AMD EPYC).", "r²SCAN single point with band energies, 2 runs (10 atoms, 256 k-points): 9 s (bands at 158 k-points) and 16 s (bands at 455 k-points) on 16 vCPUs (AMD EPYC).", "r²SCAN single point with band energies, 2 runs (10 atoms, 256 k-points): 13 s (bands at 17 k-points) and 15 s (bands at 31 k-points) on 4 vCPUs (AMD EPYC).", "r²SCAN single point with density of states (10 atoms, 108 k-points, 864-point k-mesh for the density of states): 17 s on 4 vCPUs (AMD EPYC).", "r²SCAN+SOC single point with density of states (10 atoms, 108 k-points, 864-point k-mesh for the density of states): 19 s on 16 vCPUs (AMD EPYC).", "r²SCAN+SOC single point with band energies (10 atoms, 108 k-points, bands at 14 k-points): 12 s on 16 vCPUs (AMD EPYC).", "Together these used 39 vCPU-minutes."]}}